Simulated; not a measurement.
{"formula": "InAlN2", "space_group": "Pna2_1", "property": "point defect", "of": {"defect": "N vacancy", "site": ["N", "4a", 0.1042, 0.147, 0.4061]}, "method": {"name": "HSE06 supercell at one k-point, with the atoms held where r²SCAN left them after a search in PBEsol, and corrected for its size", "program": "VASP 6.6.1, with our DFT code for the band gap and the permittivities, and pydefect 0.10.1 for the correction", "known_error": "Seven anion vacancies' levels were 0.5 eV from measured ones on average."}, "notes": ["The remaining notes are on the crystal's structure and ground state.", "The gap in r²SCAN is typically 20 to 30% too narrow, by our tests."], "caution": "Some of these results are doubtful; see the notes after them.", "values": {"host_band_gap_eV": 2.78, "stable_charges": [3, 1, 0], "further_charges_may_be_stable": true, "transition_levels": [{"charges": "+3/+1", "above_valence_band_eV": 0.64, "below_conduction_band_eV": 2.14}, {"charges": "+1/0", "above_valence_band_eV": 2.75, "below_conduction_band_eV": 0.03, "kind": "shallow donor"}]}, "structure": {"cell": {"a": 5.714, "b": 6.646, "c": 5.359}, "sites": [["In", "4a", 0.0908, 0.1235, 0], ["Al", "4a", 0.0761, 0.6256, 0.0028], ["N", "4a", 0.0596, 0.6032, 0.3545], ["N", "4a", 0.1042, 0.147, 0.4061]], "relaxed_in": "r²SCAN", "starting_structure": "a calculated one from the Materials Project"}, "ground_state": {"method": "r²SCAN", "program": "our DFT code", "energy_above_hull_meV_per_atom": 14, "magnetic_order": "none"}, "notes_on_the_results": {"notes": ["Charges from +3 to −1 were calculated, in a supercell of 64 atoms whose images lie 10.3 Å apart. There, at one mean-value k-point, away from Γ, VASP relaxed 14 defect structures with PBEsol, and then, with r²SCAN, the best at each charge that the defect held. A relaxation stops, often at its first step in the second functional, once it is predicted to gain under 4 meV more in the first or 8 meV in the second, and that gain is counted. One that runs out of steps may have up to 50 meV left. The size correction (after Kumagai and Oba) uses a static permittivity of 9.7 to 11.2 by axis. Of two sites it is on the one that is lowest at a charge of +3, by 0.03 eV in PBEsol. Its other charges were started only there, and on another site its levels may differ.", "VASP then ran HSE06 on four of the defect's structures and on the perfect cell, with the atoms held. Those are the states that were stable in r²SCAN or might become so, and the hybrid hasn't tested any other charge. The valence-band top is the perfect cell's highest level, moved by r²SCAN's step from its k-point to the true top, and the gap of 2.8 eV is HSE06's by our DFT code.", "As the Fermi level rises through the gap, the defect's charge goes from +3 to +1, then 0. (+3/+1) lies 0.64 eV above the valence-band top and 2.14 eV below the conduction-band bottom. It takes more than one electron at once, but there the charge +2 lies 0.01 eV higher, so near that a negative U isn't shown. (+1/0) is shallow: no deeper state of its electron was found, and a hydrogen-like model with a calculated band mass of 0.23 free-electron masses binds it by roughly 0.03 eV. No negative state was found to be stable in the gap.", "Counting from the valence-band top, the study from r²SCAN's energies, in the same gap, has (+3/+2) at 0.62 eV; (+2/+1) at 0.68 eV; (+1/0) shallow, about 0.03 eV from the conduction-band bottom by a hydrogen-like model.", "At a charge of +3, its 2 nearest Al (at first 1.90 Å away) move about 0.45 Å outwards, and its 2 nearest In (at first 2.18 Å away) move about 0.4 Å outwards. At a charge of +1, its 2 nearest Al (at first 1.90 Å away) move about 0.25 Å outwards, and its 2 nearest In (at first 2.18 Å away) move about 0.1 Å inwards.", "No search was made for a distortion that traps its electron on the host's atoms, and one so light is taken to stay free.", "A shallow level's depth isn't the hybrid's own, since the model takes its mass and permittivity from the study in r²SCAN. HSE06 often makes so wide a gap too narrow, by a few tenths of an eV or, in the widest, by over 2 eV, so levels may lie further from one edge or both than is given, and one just inside the true gap may be missed."]}, "run_times": {"this_property": ["Our DFT code, r²SCAN single point (16 atoms, 48 k-points): 12 s on 4 vCPUs (Intel Xeon 6975P-C).", "Our DFT code, HSE06 single point with band energies (16 atoms, 54 k-points, bands at 2 k-points): 54 s on 16 vCPUs (AMD EPYC).", "Our DFT code, r²SCAN single point with band energies (16 atoms, 108 k-points, bands at 4 k-points): 10 s on 4 vCPUs (AMD EPYC 9R45).", "Our DFT code, r²SCAN DFPT Γ-point phonons, permittivity and Born charges with their ground state (16 atoms, 72 k-points, further k-points of its own for the field's response): 5 s on one H100 GPU.", "pydefect, finite-size charge corrections, 19 runs: 2 to 3 s each on 4 vCPUs, summing to 47 s.", "Its runs, timed or not, include those on the perfect crystal, and the semilocal search for the defect's structures."]}}